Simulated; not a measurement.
{"formula": "YbCu2Si2", "space_group": "I4/mmm", "property": "electric field gradients and quadrupole couplings", "method": {"name": "r²SCAN", "program": "dft", "known_error": "In our tests on 74 crystals, 83 quadrupole couplings of various elements lay typically 10% from the measured ones, and within 25% four times in five, though small ones can be far off."}, "notes": ["The gradients are for atoms at rest. Vzz is the tensor's principal value of largest size. A coupling is the size of eQVzz/h, for the isotope's tabulated quadrupole moment Q (Stone, IAEA, INDC(NDS)-0833, 2021).", "Spin–orbit coupling is left out, which can move the gradients at and beside Yb. In our tests it moved some heavy elements' by next to nothing, and Bi's in Bi₂Se₃ by over half.", "The remaining notes are on the crystal's structure and ground state.", "r²SCAN binds trivalent Yb too weakly, by about 0.6 eV for each Yb atom beyond its usual error, and divalent YbCl₂ by 0.4, in our tests against measurement. It also puts Yb's filled 4f levels too high, which narrows the gap of a compound of divalent Yb or closes it."], "caution": "Some of these results are doubtful; see the notes after them.", "structure": {"cell": {"a": 3.961, "c": 9.881}, "sites": [["Yb", "2a", 0, 0, 0], ["Cu", "4d", 0, 0.5, 0.25], ["Si", "4e", 0, 0, 0.3819]], "relaxed_in": "r²SCAN", "starting_structure": "a calculated one from the Materials Project"}, "values": {"sites": {"Yb": {"Vzz_1e21_V_per_m2": null}, "Cu": {"Vzz_1e21_V_per_m2": -0.87, "asymmetry": 0.0, "Vzz_axis": "along c", "isotope": "63Cu", "quadrupole_coupling_size_MHz": 4.61, "highest_NQR_line_MHz": 2.3}, "Si": {"Vzz_1e21_V_per_m2": 1.0, "asymmetry": 0.0}}}, "ground_state": {"method": "r²SCAN", "program": "dft", "energy_above_hull_meV_per_atom": 0, "magnetic_order": "none"}, "notes_on_the_results": {"notes": ["In 10²¹ V/m², Vzz comes out as +2.96 (asymmetry 0.00) at Yb. That isn't given as a value, since the f shell may be partly filled, and this calculation can't be relied on for which of its orbitals are filled.", "By Löwdin's projections, Cu's d orbitals hold 9.68 electrons, and dxy + dx²−y² − (dxz + dyz)/2 − dz² is +0.02, with z along the axis of Vzz. These counts move charge from anions to cations, so they compare only between sites with like neighbours, and to about 0.03 electron. A positive imbalance makes Vzz more positive, but uneven p orbitals, which aren't counted, often outweigh it.", "At Si, a coarser mesh of k-points may change the gradient by up to a quarter, or by 0.04 × 10²¹ V/m² where it is small.", "The remaining notes are on the crystal's structure and ground state.", "Spin–orbit coupling takes the ground state's density of states at the Fermi level from 0.52 to 0.89 per eV per atom. So large a change may come from a sharp peak, and is then unreliable."]}, "run_times": {"this_property": ["r²SCAN single point with electric field gradients, 2 runs (5 atoms): 22 s (3,087 k-points) and 37 s (5,400 k-points) on 4 vCPUs (AMD EPYC).", "r²SCAN single point (5 atoms, 1,200 k-points): 17 s on 4 vCPUs (AMD EPYC).", "Together these used 5.1 vCPU-minutes."]}}